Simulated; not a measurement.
{"formula": "CuBr", "space_group": "P4/nmm", "property": "orbital make-up of the electronic states", "method": {"name": "r²SCAN+rVV10, with Löwdin's projections of the states", "program": "our DFT code", "known_error": "In our tests on 61 crystals, our DFT code and VASP agreed within 0.05 eV on a centre and 1 point on a share nine times in ten, but another choice of orbitals often changes a share by 10 to 60% of itself, and typically moves a centre by 0.1 eV, or by 0.3 for an early metal's d and 0.7 for a metal's p."}, "notes": ["Our DFT code projects the states on free atoms' orbitals, made orthogonal by Löwdin's method, and our own script averages over energy, so counts and shares are approximate.", "A shell's centre is the mean energy of the middle 80% of its filled states, over all its element's atoms, and its marks are the means around their 10% and 90% points. Its count includes its share of the bonds, so a formally empty shell has one too.", "Energies are from the valence-band top, and states are counted down to −12 eV, or −17 for Br 4p. A shell may have gaps between its marks, so its centre is a mean and needn't be a level. Weight in a distant band can pull a mark far out, and the centre too.", "The shares of the highest filled and the lowest empty state are means over any states that are degenerate with them. Those within 0.3 eV can differ, since a flatter band nearby can outweigh that state.", "These states are calculated without spin–orbit coupling, which would split Br 4p.", "The remaining notes are on the crystal's structure and ground state.", "Another structure of this formula, one from Alexandria in space group I4/m, lies 29 meV per atom below the crystal.", "r²SCAN binds monovalent Cu in halides too weakly against divalent Cu and the metal, by 0.3 to 0.5 eV for each Cu atom in our tests against measurement. So it makes the real CuCl, CuBr and CuI unstable, and halides with less Cu too stable.", "r²SCAN+rVV10 puts Cu's and Ag's filled d levels too high, so such a compound's gap is typically 1 to 2 eV too narrow, and can close."], "caution": "Some of these results are doubtful; see the notes after them.", "structure": {"origin_choice": 2, "cell": {"a": 3.821, "c": 5.845}, "sites": [["Cu", "2a", 0.75, 0.25, 0], ["Br", "2c", 0.25, 0.25, 0.2744]], "relaxed_in": "r²SCAN+rVV10", "starting_structure": "a calculated one from the Materials Project"}, "values": {"filled_shells": {"Cu 3d": {"electrons_per_atom": 9.9, "centre_eV": -1.42, "lower_mark_eV": -3.3, "upper_mark_eV": -0.5}, "Br 4p": {"electrons_per_atom": 5.5, "centre_eV": -4.17, "lower_mark_eV": -5.8, "upper_mark_eV": -0.7}}, "shares_within_0.3_eV_of_the_valence_band_top_percent": {"Cu 3d": 62, "Br 4p": 37, "the rest": 1}, "shares_within_0.3_eV_of_the_conduction_band_bottom_percent": {"Br 4p": 23, "Cu 3d": 2, "the rest": 76}, "shares_of_the_highest_filled_state_percent": {"Cu 3d": 56, "Br 4p": 44}, "shares_of_the_lowest_empty_state_percent": {"Br 4p": 19, "Cu 3d": 2, "the rest": 79}}, "ground_state": {"method": "r²SCAN+rVV10", "program": "our DFT code", "energy_above_hull_meV_per_atom": 50, "magnetic_order": "none"}, "notes_on_the_results": {"notes": ["The rest of the states lies in shells that aren't named, such as most elements' outer s, or in no orbital, as between the atoms. At the conduction-band bottom it is so large that the named shells are a poor description. Most metals' empty p shells aren't projected on, so their neighbours' counts and shares take in part of that weight."]}, "run_times": {"this_property": ["Our DFT code, r²SCAN+rVV10 single point with density of states (4 atoms, 245 k-points, 2,250-point k-mesh for the density of states): 13 s on 4 vCPUs (AMD EPYC)."]}}